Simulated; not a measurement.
{"formula": "Sc3Te", "space_group": "Cmcm", "property": "surface energy and work function", "of": {"face": "(0 0 1)", "terminations": ["ScTe, with Sc at 1.91 Å beneath it as cut", "Sc, with Sc at 0.66 Å beneath it as cut"]}, "method": {"name": "r²SCAN on a slab", "program": "dft", "known_error": "In our r²SCAN tests on four faces of Fe and Ni, work functions were 0.25 to 1.0 eV too low, and Fe's mean surface energy matched measurement; other magnets' are untested."}, "notes": ["The slab was started in the crystal's magnetic order, and no other was tried at the face.", "The surface stress is rough: in our test on one face of a metal, it went from 0.8 to 1.9 N/m with the mesh and the thickness.", "The cut breaks 18.8 Sc–Sc (3.31 to 3.42 Å) and 14.1 Sc–Te (2.91 to 2.96 Å) bonds per nm², for the two new faces together.", "The slab's two sides differ, so its energy and stress are their means, and any pair of numbers is in the order of the terminations.", "The slab is bare and stoichiometric. A learned potential (PET-OMat) chose its cut and starting positions, from which r²SCAN relaxed it, with its middle held. A reconstruction may have been missed, and no other thickness was tried.", "The values leave out spin–orbit coupling."], "caution": "The crystal's structure or ground state is in some doubt; see the notes after the results.", "structure": {"cell": {"a": 3.765, "b": 11.273, "c": 8.951}, "sites": [["Sc", "4c", 0, 0.055, 0.25], ["Sc", "8f", 0, 0.3661, 0.0369], ["Te", "4c", 0, 0.7651, 0.25]], "relaxed_in": "r²SCAN", "starting_structure": "a calculated one from the Alexandria database", "slab": {"atoms": 16, "thickness_A": 17.9, "surface_cell": {"a": 3.76, "b": 5.94, "gamma": 71.5}}}, "values": {"mean_surface_energy_J_per_m2": 1.07, "work_function_eV": [3.22, 3.25], "mean_tensile_surface_stress_averaged_over_directions_N_per_m": 1.1, "outer_atoms_move_out_from_slab_middle_A": [{"Sc": -0.31, "Te": 0.1}, {"Sc": -0.01}]}, "ground_state": {"method": "r²SCAN", "program": "dft", "energy_above_hull_meV_per_atom": 20, "magnetic_order": "ferromagnetic", "kind_of_order_is_decided_in_this_method": false}, "notes_on_the_results": {"notes": ["The remaining notes are on the crystal's structure and ground state.", "The magnetic order is undecided, since the lowest states are too close to rank with confidence. DFT often gives a metal weak moments that the real one lacks, so this one's may not be real."]}, "run_times": {"this_property": ["The learned potential PET-OMat, first guess at the structure, which DFT may not use (8 atoms): 9 s on 4 vCPUs (AMD EPYC).", "The learned potential PET-OMat, screening and relaxations of candidate slabs, 3 runs (at most 96 atoms): from 30 s (1 face) to 2.8 min (13 faces) on 16 vCPUs (AMD EPYC), summing to 4.0 min.", "r²SCAN relaxation in a fixed cell, 4 runs (spin-polarised, cell with vacuum, 5 steps): from 63 s (16 atoms, 50 k-points) to 5.9 min (24 atoms, 40 k-points) on 16 vCPUs (AMD EPYC), summing to 12 min.", "r²SCAN single point, 7 runs (spin-polarised): from 49 s (8 atoms, 1,260 k-points) to 4.6 min (24 atoms, 90 k-points, cell with vacuum) on 16 vCPUs (AMD EPYC), summing to 15 min.", "Together these used 8.4 vCPU-hours.", "These runs were for 4 cuts of its faces together."]}}